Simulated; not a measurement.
{"material": "amorphous Ge₂₃Te₄₄Se₃₃", "nominal_atomic_percent": {"Ge": 23.0, "Se": 33.0, "Te": 44.0}, "how_its_cells_were_made": "A learned potential (a NEP) cooled 6 melts of about 100 atoms (starting temperature 1200 K) at 0.7 K/ps, under 0.3 GPa, and another, PET-MAD, annealed them. VASP, in r²SCAN+rVV10 without spin, then relaxed each glass's atoms and volume at 0 K. The melts were cooled under a load, which was chosen to bring six trial glasses near their measured densities. So fast a quench leaves more disorder than a real glass has, and the composition may really crystallise or unmix.", "cell": "Number 4 of 6. One cell's values scatter about the glass's.", "atoms_in_the_cell": {"Ge": 23, "Se": 33, "Te": 44}, "structure": {"method": "A learned potential's quench, last relaxed in r²SCAN+rVV10 by our DFT code.", "cubic_cell_side_angstrom": 14.917, "positions_angstrom": {"Ge": [[1.29, 13.06, 14.46], [0.0, 14.4, 2.1], [5.09, 2.91, 1.25], [5.05, 4.43, 7.17], [11.13, 4.04, 13.69], [10.63, 6.37, 3.42], [13.27, 4.32, 5.53], [12.65, 14.66, 11.28], [4.11, 7.49, 12.11], [10.77, 1.84, 5.87], [11.66, 10.06, 9.7], [6.88, 5.87, 2.94], [7.71, 2.86, 7.57], [11.68, 7.14, 12.18], [11.28, 13.85, 8.05], [7.34, 0.53, 14.85], [8.31, 8.87, 1.66], [10.8, 0.95, 14.28], [2.79, 4.6, 13.88], [8.05, 9.95, 10.36], [8.04, 14.41, 6.58], [10.95, 7.38, 14.57], [1.55, 8.17, 14.57]], "Se": [[10.62, 14.86, 10.05], [7.45, 14.6, 12.63], [3.18, 2.45, 14.82], [7.0, 2.9, 14.75], [8.93, 0.81, 4.81], [10.85, 8.96, 7.79], [4.91, 5.56, 13.27], [6.72, 4.54, 8.93], [7.39, 0.67, 8.52], [0.21, 0.26, 14.77], [9.93, 9.47, 0.03], [9.49, 12.62, 7.17], [10.1, 10.92, 11.19], [5.28, 1.09, 2.77], [12.6, 14.29, 2.78], [12.48, 0.25, 6.51], [12.22, 2.59, 0.32], [9.35, 0.08, 1.06], [14.37, 13.36, 10.19], [10.03, 3.3, 7.59], [4.78, 4.73, 2.73], [6.36, 3.14, 5.62], [12.88, 5.09, 12.45], [9.86, 2.34, 12.57], [5.56, 14.37, 1.12], [9.32, 8.39, 3.78], [1.05, 0.97, 3.62], [1.72, 7.62, 12.25], [9.45, 5.53, 14.47], [6.88, 7.15, 0.91], [2.71, 13.05, 11.12], [13.54, 1.92, 11.46], [4.31, 7.22, 9.74]], "Te": [[1.05, 12.23, 5.47], [14.87, 11.3, 12.98], [4.93, 9.8, 12.93], [3.0, 2.98, 7.86], [5.56, 1.26, 11.77], [6.57, 7.4, 5.05], [1.48, 12.27, 1.98], [5.1, 10.91, 8.07], [12.53, 6.69, 1.62], [1.21, 1.58, 11.32], [6.2, 13.08, 5.35], [8.39, 12.28, 3.66], [13.53, 5.7, 9.03], [1.98, 14.06, 7.35], [13.52, 3.2, 7.88], [1.5, 5.88, 0.87], [11.83, 11.9, 2.4], [3.66, 13.41, 13.46], [1.59, 4.26, 11.55], [7.68, 7.9, 11.97], [6.95, 11.1, 1.68], [0.41, 3.13, 2.39], [9.01, 4.34, 3.2], [13.47, 8.64, 10.92], [14.55, 9.45, 4.27], [12.08, 10.82, 4.92], [12.09, 2.75, 3.82], [3.87, 0.89, 6.23], [8.28, 9.28, 7.85], [4.12, 6.52, 5.96], [2.63, 8.61, 3.5], [11.81, 6.47, 5.74], [4.33, 14.7, 9.87], [0.53, 9.13, 6.9], [14.25, 9.5, 0.04], [13.13, 11.96, 8.39], [6.46, 12.02, 10.25], [3.51, 10.8, 4.87], [9.68, 6.54, 10.62], [3.15, 9.45, 9.35], [11.81, 13.62, 13.51], [3.67, 9.41, 0.57], [0.84, 6.5, 7.56], [0.71, 4.82, 4.51]]}}, "density": {"method": "The volume that VASP's r²SCAN+rVV10 gave after the learned potential's quench.", "known_error": "It was about 4% under the measured density in 32 chalcogenide glasses and films.", "g_per_cm3": 4.95}, "thermal_conductivity": {"method": "Calculated by the harmonic theory of Allen and Feldman, in r²SCAN+rVV10 without spin, by our plane-wave PAW DFT code. That relaxed the cell's atoms again at its volume, to 0.003 eV/Å, and found its force constants by perturbation theory, at 300 eV and Γ. They were interpolated to 4×4×4 wavevectors, with the long-ranged forces of the Born charges. A mode's diffusivity sums its couplings to the others by the heat flux, and we gave that sum's delta function a Gaussian's standard deviation of 0.31 meV, which is four spacings of the lower half of the modes. The modes have Bose–Einstein statistics, and the structure is frozen at every temperature. Anharmonicity, the long free paths of sound waves, any electrons' heat and a film's interfaces are left out.", "known_error": "It usually reads low, and it failed its check on changes. For about 35 chalcogenide glasses and films at room temperature, it gave a median of about 0.75 of the measured value, and 0.6 to 1.15 for eight in ten. Most bulk selenides read about 0.7, as did Ge₂Sb₂Te₅, the best-measured film, while one laboratory's films and two Te-rich glasses mostly read high. It followed the changes among bulk Ge–Ga–Se glasses, but among like tellurides it did worse than assuming none. Other temperatures are unchecked, and many such glasses soften or crystallise below 600 K.", "at_300_k_w_per_m_k": 0.121, "along_x_y_and_z_at_300_k_w_per_m_k": [0.109, 0.137, 0.118], "by_temperature_w_per_m_k": {"100 K": 0.114, "150 K": 0.118, "200 K": 0.12, "250 K": 0.121, "300 K": 0.121, "400 K": 0.122, "500 K": 0.122, "600 K": 0.122}}, "dielectric_response": {"method": "Perturbation theory in r²SCAN+rVV10 by our DFT code, on one shifted k-point, with the ions' part from the harmonic modes at Γ. One soft mode can dominate that part in a cell.", "known_error": "These weren't checked against measurements, and defect levels in a quenched cell's gap can inflate them. In 99 chalcogenide cells the electronic constant was a median 6% above that of a method in VASP, and the static one 9%. In this cell, the program warned that the k-points may be too few for this response.", "electronic_dielectric_constant": 10.3, "static_dielectric_constant": 17.4, "mean_born_charges_e": {"Ge": 2.37, "Se": -1.36, "Te": -0.22}}, "run_times": ["r²SCAN+rVV10 relaxation, perturbation theory with a field and Allen–Feldman sums in our DFT code (100 atoms): 3,001 s on 16 vCPUs (AMD EPYC)."]}